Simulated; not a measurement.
{"formula": "Sr3TiRuO7", "space_group": "I4mm", "property": "magnetic moments under pressure", "method": {"name": "r²SCAN, from cells of slightly less and more volume with the shape and atoms relaxed, at 0 K", "program": "dft", "known_error": "In our tests of r²SCAN on three strongly magnetic metals, the net moment's fall with pressure was within 12% of the measured one in two of them, but three times too small in YFe₂, and in 29 crystals whose d ln m/d ln V was 1 or more, another meta-GGA found no magnetic order in half, and typically differed by a factor of two in the rest."}, "notes": ["The remaining notes are on the crystal's structure and ground state.", "Without a U, r²SCAN can turn an insulating oxide or halide with moments into a metal.", "r²SCAN can give a metal moments that are too large, or that the real one lacks, and can choose the wrong order."], "caution": "The crystal's structure or ground state is in some doubt; see the notes after the results.", "values": {"log_moment_slope_with_log_volume": 0.17, "hydrostatic_bulk_modulus_GPa": 157}, "structure": {"cell": {"a": 3.906, "c": 20.438}, "sites": [["Sr", "2a", 0, 0, 0], ["Sr", "2a", 0, 0, 0.1831], ["Sr", "2a", 0, 0, 0.3695], ["Ti", "2a", 0, 0, 0.5864], ["Ru", "2a", 0, 0, 0.7816], ["O", "2a", 0, 0, 0.491], ["O", "2a", 0, 0, 0.6829], ["O", "2a", 0, 0, 0.8806], ["O", "4b", 0, 0.5, 0.0878], ["O", "4b", 0, 0.5, 0.2806]], "relaxed_in": "r²SCAN", "starting_structure": "a calculated one from the Materials Project"}, "ground_state": {"method": "r²SCAN", "program": "dft", "energy_above_hull_meV_per_atom": 6, "magnetic_order": "ferromagnetic", "kind_of_order_is_decided_in_this_method": false}, "notes_on_the_results": {"notes": ["With 2% less and more volume (steps of 0.02 in ln V), and the shape and atoms relaxed, in the same magnetic order, the pressure changes by +3.30 and −2.98 GPa, which is a bulk modulus of 157 GPa. Each 1% of volume changes a by 0.32% and c by 0.36%.", "The integral of the spin density's size, which is 0.18 μB per atom, changes by −0.19% when squeezed and by +0.50% when stretched, so d ln m/d ln V is 0.17. The net moment changes by −0.001 and +0.007 μB per formula unit.", "The remaining notes are on the crystal's structure and ground state.", "The magnetic order is undecided, since the lowest states are too close to rank with confidence.", "The Ru ions lie on a symmetry axis and, by a rough count from the net moment, may have their d level partly filled, and no run started from a Jahn–Teller distortion that alternates from ion to ion. So r²SCAN could have missed a gap that needs such a distortion, or an order of the orbitals or charges.", "The ground state leaves out spin–orbit coupling, which is strong on Ru, and can change or remove the moments, and with them the order and any gap."]}, "run_times": {"this_property": ["r²SCAN relaxation in a fixed cell, 5 runs (12 atoms, 675 k-points, spin-polarised): from 34 s (4 steps) to 58 s (7 steps) on 16 vCPUs (AMD EPYC), summing to 3.6 min."]}}